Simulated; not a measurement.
{"formula": "Y2Pt6B", "space_group": "P-3m1", "property": "relaxed structure and formation energy", "method": {"name": "r²SCAN", "program": "our DFT code", "known_error": "On alloys and other crystals with few anions or none in our tests, it missed measured formation enthalpies by 0.05 eV per atom and volumes by 1.5% on average. Its competing phases and elements may have used any of our builds. Put on one zero, their energies agreed within 0.13 meV per atom in nine of ten, but about one magnetic run in fifty ended in another state."}, "notes": ["A learned potential took the relaxation's first steps, and DFT finished it. No distortion of lower symmetry was looked for, except any that an order of spins or orbitals brings, so the crystal may be unstable against one.", "The values with spin–orbit coupling rest on a further run, with no atom moved. All the others leave it out. In our tests on six compounds, our DFT code and VASP differed by 0.01 eV per atom on average in the coupling's effect on the formation energy.", "The hull is built from a list of measured and predicted phases of these elements, in the same method. Most of those were relaxed by a learned potential and then loosely by DFT, which in a few left the potential's cell as it was.", "In our tests the cohesive energies of 22 transition metals missed by 0.4 eV per atom on average, and a compound carries its elements' errors in proportion.", "The states at the Fermi level are averaged over about 0.1 eV.", "The formation energy is relative to hcp Y (ferromagnetic in r²SCAN, unlike the real metal; the moments lower that metal by about 40 meV per Y atom), fcc Pt and α-rhombohedral B."], "structure": {"cell": {"a": 5.753, "c": 5.165}, "sites": [["Y", "2d", "1/3", "2/3", 0.2206], ["Pt", "6i", 0.1672, 0.8328, 0.733], ["B", "1a", 0, 0, 0]], "relaxed_in": "r²SCAN", "before_relaxation": {"source": "a calculated one from the Alexandria database", "space_group": "P-3m1", "cell": {"a": 5.817, "c": 5.167}, "sites": [["Y", "2d", "1/3", "2/3", 0.2233], ["Pt", "6i", 0.1671, 0.8329, 0.7344], ["B", "1a", 0, 0, 0]]}}, "values": {"formation_energy_eV_per_atom": -0.997, "energy_above_hull_meV_per_atom": 53, "cohesive_energy_eV_per_atom": 6.39, "band_gap_eV": 0.0, "states_at_fermi_level_per_eV_per_atom": 0.16, "unenhanced_sommerfeld_coefficient_mJ_per_K2_per_mol_of_atoms": 0.38, "density_g_per_cm3": 15.25, "volume_Å3_per_atom": 16.45, "magnetic_order": "none", "formation_energy_with_spin_orbit_eV_per_atom": -0.951, "band_gap_with_spin_orbit_eV": 0.0, "states_at_fermi_level_with_spin_orbit_per_eV_per_atom": 0.17, "dimensions_of_bonding": 3, "is_polar": false, "nearest_neighbours_Å": {"Pt–B": 2.16, "Y–Pt": 2.89}, "neighbours": {"Y": "12 Pt (6 at 2.89, 3 at 3.01 and 3 at 3.12 Å)", "Pt": "1 B at 2.16 Å, 6 Pt (2 at 2.87, 2 at 2.88 and 2 at 2.93 Å) and 4 Y (2 at 2.89, 1 at 3.01 and 1 at 3.12 Å)", "B": "6 Pt at 2.16 Å [BPt₆ octahedron, angles 84 to 96°]"}, "lowest_mixture_of_other_formulas": [{"formula": "YPt3B", "space_group": "P4mm", "share_of_atoms": 0.556, "formation_energy_eV_per_atom": -1.007, "structure_is_by_analogy": true}, {"formula": "YPt3", "space_group": "Pm-3m", "share_of_atoms": 0.444, "formation_energy_eV_per_atom": -1.057, "structure_is_from": "the Materials Project"}], "energy_above_that_mixture_meV_per_atom": 32}, "notes_on_the_results": {"notes": ["The crystal lies 53 meV per atom above another structure of this formula, one from Alexandria in space group R-3m. That structure has a formation energy of −1.050 eV per atom and 16.4 Å³ per atom, and is listed with 9 atoms in its primitive cell. On its own mesh of k-points, that structure's gap is zero in r²SCAN.", "No lower state came from starting with parallel spins."]}, "run_times": {"relaxation_and_ground_state": ["The learned potential PET-MAD, first guess at the structure, which DFT may not use (9 atoms): 8 s on 4 vCPUs (Intel Xeon).", "Our DFT code, r²SCAN single point, 5 runs (9 atoms): from 10 s (252 k-points, light settings) to 21 s (750 k-points) on 4 vCPUs (Intel Xeon), summing to 80 s.", "Our DFT code, r²SCAN relaxation, 2 runs (9 atoms): 10 s (336 k-points, 5 steps) and 12 s (750 k-points, 4 steps) on 16 vCPUs (Intel Xeon).", "Our DFT code, r²SCAN single point with band energies (9 atoms, 384 k-points, bands at 162 k-points): 11 s on 16 vCPUs (Intel Xeon).", "Our DFT code, r²SCAN single point with density of states (9 atoms, 150 k-points, 1,200-point k-mesh for the density of states): 26 s on 4 vCPUs (Intel Xeon).", "Our DFT code, r²SCAN+SOC single point with density of states (9 atoms, 150 k-points, 1,200-point k-mesh for the density of states): 13 s on 16 vCPUs (Intel Xeon).", "Together these used 20 vCPU-minutes."]}}